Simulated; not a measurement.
{"formula": "CaCu6As4", "space_group": "I4/mmm", "property": "relaxed structure and formation energy", "method": {"name": "r²SCAN", "program": "dft", "known_error": "On compounds other than oxides and halides in our tests, it missed measured formation enthalpies by 0.06 eV per atom and volumes by 1.6% on average. Its competing phases and elements may have used any of our builds. Put on one zero, their energies agreed within 0.13 meV per atom in nine of ten, but about one magnetic run in fifty ended in another state."}, "notes": ["A learned potential took the relaxation's first steps, and DFT finished it. No distortion of lower symmetry was looked for, except any that an order of spins or orbitals brings, so the crystal may be unstable against one.", "The hull is built from a list of measured and predicted phases of these elements, in the same method. Most of those were relaxed by a learned potential and then loosely by DFT, which in a few left the potential's cell as it was.", "In our tests the cohesive energies of 22 transition metals missed by 0.4 eV per atom on average, and a compound carries its elements' errors in proportion.", "The states at the Fermi level are averaged over about 0.1 eV.", "A label such as Cu1 counts that element's sites, in the structure's order.", "The formation energy is relative to fcc Ca, fcc Cu and black As (not its usual form).", "Our list of phases has no other structure of this formula, so none was compared."], "values": {"formation_energy_eV_per_atom": -0.255, "energy_above_hull_meV_per_atom": 17, "cohesive_energy_eV_per_atom": 3.61, "band_gap_eV": 0.0, "states_at_fermi_level_per_eV_per_atom": 0.3, "unenhanced_sommerfeld_coefficient_mJ_per_K2_per_mol_of_atoms": 0.71, "density_g_per_cm3": 6.7, "volume_Å3_per_atom": 16.24, "magnetic_order": "none", "dimensions_of_bonding": 3, "is_polar": false, "nearest_neighbours_Å": {"Cu–As": 2.43, "Ca–As": 3.15}, "neighbours": {"Ca": "8 As at 3.15 Å", "Cu1": "4 As at 2.46 Å and 6 Cu (2 at 2.78 and 4 at 2.88 Å) [CuAs₄ tetrahedron]", "Cu2": "4 As (2 at 2.43 and 2 at 2.48 Å) and 5 Cu (1 at 2.78 and 4 at 2.88 Å) [CuAs₄ tetrahedron, angles 108 to 114°]", "As1": "8 Cu (4 at 2.46 and 4 at 2.48 Å)", "As2": "4 Cu at 2.43 Å, 1 As at 2.54 Å and 4 Ca at 3.15 Å"}, "shortest_distances_of_other_pairs_Å": {"Ca–Cu": 3.3}, "lowest_mixture_of_other_formulas": [{"formula": "CaCu4As2", "space_group": "P4_2/mnm", "share_of_atoms": 0.636, "formation_energy_eV_per_atom": -0.422, "structure_is_by_analogy": true}, {"formula": "CuAs10", "space_group": "P-1", "share_of_atoms": 0.2, "formation_energy_eV_per_atom": -0.011, "structure_is_by_analogy": true}, {"formula": "Cu", "share_of_atoms": 0.164}], "energy_above_that_mixture_meV_per_atom": 17}, "structure": {"cell": {"a": 4.078, "c": 21.478}, "sites": [["Ca", "2a", 0, 0, 0], ["Cu", "4d", 0, 0.5, 0.25], ["Cu", "8g", 0, 0.5, 0.1205], ["As", "4e", 0, 0, 0.1863], ["As", "4e", 0, 0, 0.441]], "relaxed_in": "r²SCAN", "before_relaxation": {"source": "a calculated one from the Alexandria database", "space_group": "I4/mmm", "cell": {"a": 4.104, "c": 21.872}, "sites": [["Ca", "2a", 0, 0, 0], ["Cu", "4d", 0, 0.5, 0.25], ["Cu", "8g", 0, 0.5, 0.1206], ["As", "4e", 0, 0, 0.1859], ["As", "4e", 0, 0, 0.4414]]}}, "notes_on_the_results": {"notes": ["Through its 8 As, Ca shares faces with 4 Ca, edges with 4 Ca and 8 Cu, and corners with 16 Cu. Through its 4 As, Cu1 shares edges with 6 Cu, and corners with 16 Cu (Cu–As–Cu 108 to 179°). Through its 4 As, Cu2 shares edges with 2 Ca and 5 Cu, and corners with 4 Ca and 10 Cu (Cu–As–Cu 108 to 179°).", "The relaxed crystal is itself among the listed phases, one from Alexandria.", "No lower state came from starting with parallel spins."]}, "run_times": {"relaxation_and_ground_state": ["The learned potential PET-MAD, first guess at the structure, which DFT may not use (11 atoms): 21 s on 4 vCPUs (AMD EPYC).", "r²SCAN single point, 5 runs (11 atoms): from 12 s (64 k-points, spin-polarised) to 26 s (576 k-points) on 4 vCPUs (AMD EPYC), summing to 85 s.", "r²SCAN relaxation (11 atoms, 243 k-points, 5 steps): 10 s on 16 vCPUs (AMD EPYC).", "r²SCAN single point with band energies (11 atoms, 256 k-points, bands at 119 k-points): 14 s on 16 vCPUs (AMD EPYC).", "Together these used 13 vCPU-minutes."]}}